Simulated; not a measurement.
{"formula": "AgZnMn4Se8", "space_group": "F-43m", "property": "lattice thermal conductivity", "of": {"temperature_K": 600}, "method": {"name": "the phonons' Boltzmann equation with three-phonon, four-phonon and isotope scattering but none by electrons or spins, and wave-like tunnelling between branches, on forces from r²SCAN", "program": "The DFT code, phono3py 4.13 and FourPhonon 1.3, with our own scripts for the force constants", "known_error": "In our tests near 300 K, some in PBEsol, crystals that were too anharmonic for this method or had imaginary modes came out at 0.3 to 4 times the measured value."}, "notes": ["The crystal is taken as perfectly ordered, and any mixing of its elements on one kind of site, as in a solid solution, would usually lower the conductivity, and greatly if their masses differ widely.", "An element's sites are numbered in the order in which the structure lists them.", "The supercells' electrons are smeared by 0.2 eV, which weakens any anomaly that comes from the Fermi surface.", "Wavevectors q are in the reciprocal axes of the conventional cell.", "The remaining notes are on the crystal's structure and ground state.", "Without a U, r²SCAN can turn an insulating sulfide or selenide with moments into a metal, as r²SCAN did GaV₄S₈ in our tests, though most such metals had no gap in HSE06 either.", "r²SCAN can give a metal moments that are too large, or that the real one lacks, and can choose the wrong order."], "caution": "Some of these results are doubtful; see the notes after them.", "structure": {"cell": {"a": 10.707}, "sites": [["Ag", "4a", 0, 0, 0], ["Zn", "4c", 0.25, 0.25, 0.25], ["Mn", "16e", 0.6258, 0.6258, 0.6258], ["Se", "16e", 0.3833, 0.3833, 0.3833], ["Se", "16e", 0.8628, 0.8628, 0.8628]], "relaxed_in": "r²SCAN", "starting_structure": "a calculated one, made by putting other elements into a structure from the Materials Project or the Crystallography Open Database and relaxing it with the learned potential PET-OMat"}, "values": {"conductivity_W_per_m_K": null}, "ground_state": {"method": "r²SCAN", "program": "dft", "energy_above_hull_meV_per_atom": 16, "magnetic_order": "ferromagnetic"}, "notes_on_the_results": {"notes": ["The conductivity isn't settled, since in displacements as large as thermal motion's at 600 K the cubic forces are 33.2% of the harmonic ones, and we trust force constants of the lattice at rest only up to 30%. Its phonons' widths are on average 5.2% of their frequencies. The fitted force constants give no imaginary phonon.", "The solution itself came to 1.18 W/(m K), as a mean over directions. That and the figures below may be far off, and count as no values. In our tests, crystals that were too anharmonic mostly came out at 0.4 to 0.9 times their measured conductivities, but CuI at 4 times. The force constants were fitted to the forces in 56 randomly displaced supercells, without the long-range forces of Born charges, which need a gap.", "The forces are those of the ferromagnetic state that was calculated, at 0 K. Heat that the spins carry is left out, and so is their scattering of phonons. That scattering would lower the lattice's part, above all where the spins are disordered. In r²SCAN the crystal has no gap, or one of under 0.1 eV. Heat that electrons carry, which is most of a good metal's, is left out, and so is their scattering of phonons. In our test, InAs, InSb and black phosphorus, whose calculated gaps are under 0.1 eV, came within 13% of their measured conductivities. Cu, TiC and θ-TaN came within 15% of the lattice's part in published calculations that have that scattering, but W was 4 times as high. Al was about 2 to 3.5 times as high as published even without it. TiN, HfN, TaC and NbC, which were checked for their high values, were 4 to 9 times as high as published lattice parts.", "The heat capacity is 1.87 MJ/(m³ K). In displacements as large as classical thermal motion's, the cubic forces are 33% of the harmonic ones. The strongest bonds set that figure, which says little of a loosely held atom. Over all the modes, most of which carry little heat, the phonons' widths are on average 5.2% of their frequencies. Four-phonon collisions make 17% of the scattering of those that carry the heat.", "Half of the heat is carried by phonons below 30 cm⁻¹, and nine tenths below 93, in a spectrum that reaches 258 and whose widest gap runs from 135 to 150. Half is carried by free paths of over 23 nm, in modes that hold 0.46% of the heat capacity. Half is carried by phonons that are faster than 1.8 km/s, and half by those that live longer than 9.0 ps. These medians follow whichever modes still carry the heat, so more scattering can raise them.", "By frequency, in steps of 20 cm⁻¹ from zero, the shares of the heat are 17, 48, 13, 7, 7 and 4%, with 4% above 120. By branch, counted from the lowest at each wavevector, the first 6 carry 21, 27, 29, 2, 2 and 1%, and the other 36 together 18%.", "These are the 8 modes with the largest shares of the heat on this mesh of 729 wavevectors, each with its number of equivalent wavevectors, its frequency, speed and lifetime, and their joint share: branch 3 at q = (1/9, 1/9, 1/9), ×8, 26 cm⁻¹, 4.2 km/s, 25 ps, 12.6%; branch 3 at q = (1/3, 1/9, 1/9), ×24, 45 cm⁻¹, 3.5 km/s, 6.6 ps, 4.8%; branch 1 at q = (1/9, 1/9, 1/9), ×8, 10 cm⁻¹, 1.7 km/s, 55 ps, 4.3%; branch 2 at q = (1/9, 1/9, 1/9), ×8, 10 cm⁻¹, 1.7 km/s, 55 ps, 4.3%; branch 2 at q = (2/9, 2/9, 0), ×12, 22 cm⁻¹, 2.1 km/s, 27 ps, 4.0%; branch 3 at q = (2/9, 2/9, 0), ×12, 40 cm⁻¹, 3.6 km/s, 9.1 ps, 4.0%; branch 3 at q = (2/9, 0, 0), ×6, 26 cm⁻¹, 3.7 km/s, 14 ps, 3.8%; branch 2 at q = (1/3, 1/9, 1/9), ×24, 23 cm⁻¹, 1.9 km/s, 17 ps, 3.5%. The modes nearest Γ also stand for the longer waves that the mesh misses, so their shares, and those of the lowest frequencies, depend on the mesh. The four-phonon rates are sampled at random, so the lifetime and share of a mode that is scattered mostly that way can be far off.", "It would be 17% higher without four-phonon scattering, the same with one isotope of each element, and the same by relaxation times, which treat every collision as resisting the flow. Tunnelling between modes gives 20% of it, or 0.23 W/(m K), which is left out of the shares of the heat above. Our own correction for the longest sound waves, which phono3py's mesh samples poorly, gives 13% of the conductivity. In grains of 100 nm, whose walls scatter every phonon, it is 0.93 W/(m K), or 79% as much. That includes 0.23 W/(m K) of tunnelling, which was calculated again with the walls' scattering added to the modes' widths. Of the heat in those grains, tunnelling aside, half is carried below 39 cm⁻¹ and nine tenths below 103, and the lowest three branches carry 69%. Tunnelling isn't calculated again for the mean values without four-phonon scattering and with one isotope of each element, but is held at 0.23 W/(m K).", "By the fitted force constants, the lowest optical mode at Γ is 62 cm⁻¹, with 47% of its kinetic energy on Ag, 39% on Se (25% on Se2 and 14% on Se1) and 13% on Mn; and the lowest mode of the waves that double the cell, at L, is 34 cm⁻¹, moving the atoms mostly across the wavevector, with 58% of its kinetic energy on Se (39% on Se2 and 18% on Se1), 21% on Mn and 20% on Ag. Under 40 cm⁻¹ the fit can be off by tens of cm⁻¹, and can hide a weak instability. A mode can be low because its atoms are heavy, so these shares needn't show which atom is held most loosely.", "At 600 K its phonons are strongly damped. Heat then also shifts their frequencies, which is left out, and can change the value by a third or more.", "A separate calculation of its harmonic spectrum, by frozen waves, found no imaginary mode at its own wavevectors.", "The remaining notes are on the crystal's structure and ground state.", "The Mn ions lie on a symmetry axis and, by a rough count from the net moment, may have their d level partly filled, and no run started from a Jahn–Teller distortion that alternates from ion to ion. So r²SCAN could have missed a gap that needs such a distortion, or an order of the orbitals or charges."]}, "run_times": {"this_property": ["Drawing of randomly displaced supercells: 1 s on 4 vCPUs (AMD EPYC).", "r²SCAN single point, 60 runs (spin-polarised): from 65 s (56 atoms, 18 k-points) to 3.4 min (70 atoms, 30 k-points) on 16 vCPUs (AMD EPYC), summing to 1.7 h.", "phono3py and FourPhonon, phonon Boltzmann transport with three-phonon scattering and randomly sampled four-phonon processes, after a fit of force constants to given forces (14 atoms, 729 three-phonon q-points): 94 s on 16 vCPUs (AMD EPYC).", "Together these used 28 vCPU-hours."]}}